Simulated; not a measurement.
{"formula": "CuAu6Zn", "space_group": "P4/mmm", "property": "relaxed structure and formation energy", "method": {"name": "r²SCAN", "program": "dft", "known_error": "On alloys and other crystals with few anions or none in our tests, it missed measured formation enthalpies by 0.05 eV per atom and volumes by 1.5% on average. Its competing phases and elements may have used any of our builds. Put on one zero, their energies agreed within 0.13 meV per atom in nine of ten, but about one magnetic run in fifty ended in another state."}, "notes": ["A learned potential took the relaxation's first steps, and DFT finished it. No distortion of lower symmetry was looked for, except any that an order of spins or orbitals brings, so the crystal may be unstable against one.", "The values with spin–orbit coupling rest on a further run, with no atom moved. All the others leave it out.", "The hull is built from a list of measured and predicted phases of these elements, in the same method. Most of those were relaxed by a learned potential and then loosely by DFT, which in a few left the potential's cell as it was.", "In our tests the cohesive energies of 22 transition metals missed by 0.4 eV per atom on average, and a compound carries its elements' errors in proportion.", "The states at the Fermi level are averaged over about 0.1 eV.", "A label such as Au1 counts that element's sites, in the structure's order.", "The formation energy is relative to fcc Cu, fcc Au and hcp Zn.", "Our list of phases has no other structure of this formula, so none was compared."], "values": {"formation_energy_eV_per_atom": -0.074, "energy_above_hull_meV_per_atom": 18, "cohesive_energy_eV_per_atom": 3.31, "band_gap_eV": 0.0, "states_at_fermi_level_per_eV_per_atom": 0.29, "unenhanced_sommerfeld_coefficient_mJ_per_K2_per_mol_of_atoms": 0.68, "density_g_per_cm3": 16.61, "volume_Å3_per_atom": 16.38, "magnetic_order": "none", "formation_energy_with_spin_orbit_eV_per_atom": -0.084, "band_gap_with_spin_orbit_eV": 0.0, "states_at_fermi_level_with_spin_orbit_per_eV_per_atom": 0.3, "dimensions_of_bonding": 3, "is_polar": false, "nearest_neighbours_Å": {"Au–Au": 2.84, "Cu–Au": 2.84, "Au–Zn": 2.85}, "neighbours": {"Cu": "12 Au (8 at 2.84 and 4 at 2.86 Å) [cuboctahedron]", "Au1": "8 Au at 2.85 Å, 2 Cu at 2.86 Å and 2 Zn at 2.86 Å [cuboctahedron]", "Au2": "2 Cu at 2.84 Å, 8 Au (2 at 2.84, 4 at 2.85 and 2 at 2.87 Å) and 2 Zn at 2.85 Å [cuboctahedron]", "Zn": "12 Au (8 at 2.85 and 4 at 2.86 Å) [cuboctahedron]"}, "lowest_mixture_of_other_formulas": [{"formula": "Au3Zn", "space_group": "Cmce", "share_of_atoms": 0.5, "formation_energy_eV_per_atom": -0.149, "structure_is_from": "the Materials Project"}, {"formula": "CuAu2", "space_group": "I4/mmm", "share_of_atoms": 0.375, "formation_energy_eV_per_atom": -0.046, "structure_is_from": "Alexandria"}, {"formula": "Au", "share_of_atoms": 0.125}], "energy_above_that_mixture_meV_per_atom": 18}, "structure": {"cell": {"a": 5.713, "c": 4.014}, "sites": [["Cu", "1a", 0, 0, 0], ["Au", "2f", 0, 0.5, 0], ["Au", "4k", 0.2488, 0.2488, 0.5], ["Zn", "1c", 0.5, 0.5, 0]], "relaxed_in": "r²SCAN", "before_relaxation": {"source": "a calculated one from the Alexandria database", "space_group": "P4/mmm", "cell": {"a": 5.942, "c": 3.86}, "sites": [["Cu", "1a", 0, 0, 0], ["Au", "2f", 0, 0.5, 0], ["Au", "4k", 0.2482, 0.2482, 0.5], ["Zn", "1c", 0.5, 0.5, 0]]}}, "notes_on_the_results": {"notes": ["No lower state came from starting with parallel spins."]}, "run_times": {"relaxation_and_ground_state": ["The learned potential PET-MAD, first guess at the structure, which DFT may not use (8 atoms): 14 s on 4 vCPUs (AMD EPYC).", "r²SCAN single point, 5 runs (8 atoms): from 8 s (72 k-points, spin-polarised) to 15 s (648 k-points) on 4 vCPUs (AMD EPYC), summing to 56 s.", "r²SCAN relaxation (8 atoms, 300 k-points, 7 steps): 22 s on 4 vCPUs (AMD EPYC).", "r²SCAN relaxation (8 atoms, 648 k-points, 6 steps): 11 s on 16 vCPUs (AMD EPYC).", "r²SCAN single point with band energies (8 atoms, 320 k-points, bands at 176 k-points): 22 s on 4 vCPUs (AMD EPYC).", "r²SCAN single point with density of states (8 atoms, 175 k-points, 1,400-point k-mesh for the density of states): 13 s on 4 vCPUs (AMD EPYC).", "r²SCAN+SOC single point with density of states (8 atoms, 175 k-points, 1,400-point k-mesh for the density of states): 20 s on 16 vCPUs (AMD EPYC).", "Together these used 17 vCPU-minutes."]}}